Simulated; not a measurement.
{"formula": "LiNb2B6", "space_group": "P6/mmm", "property": "plasma frequency and Fermi velocity", "method": {"name": "r²SCAN", "program": "The DFT code and BoltzTraP2 26.3.1", "known_error": "In our tests on 28 metals, its plasma frequencies missed the measured ones by 13% in the median and were mostly too high, most of all in the magnets Fe and FeSn, at 1.7 and 2.6 times the measured."}, "notes": ["BoltzTraP2 interpolated the bands from 540 irreducible k-points. The sums over the Fermi surface are at 300 K, without spin–orbit coupling. The plasma frequency is Drude's, unscreened. All electrons are taken to have one mean free path λ, which isn't calculated. Correlations that make electrons heavier are left out."], "structure": {"cell": {"a": 5.29, "c": 3.316}, "sites": [["Li", "1a", 0, 0, 0], ["Nb", "2c", "1/3", "2/3", 0], ["B", "6k", 0.33, 0, 0.5]], "relaxed_in": "r²SCAN", "starting_structure": "a calculated one from the Alexandria database"}, "values": {"plasma_frequency_eV": 4.73, "rms_fermi_velocity_1e5_m_per_s": 5.96, "resistivity_times_mean_free_path_1e-16_ohm_m2": 14.1, "lowest_plasma_frequency_eV": 3.99, "highest_plasma_frequency_eV": 5.06, "resistivity_times_mean_free_path_along_best_axis_1e-16_ohm_m2": 12.8, "resistivity_times_mean_free_path_along_worst_axis_1e-16_ohm_m2": 17.8}, "ground_state": {"method": "r²SCAN", "program": "dft", "energy_above_hull_meV_per_atom": 0, "magnetic_order": "none"}, "notes_on_the_results": {"notes": ["The plasma frequency is 5.06 eV in the ab plane and 3.99 along c, with a root mean square of 4.73. On their own k-mesh, these sums have 0.21 states per eV and atom at the Fermi level.", "The resistivity times λ is 12.8 × 10⁻¹⁶ Ω m² in the ab plane and 17.8 along c, with a harmonic mean of 14.1."]}, "run_times": {"this_property": ["r²SCAN single point with band energies, 2 runs (9 atoms, 768 k-points): 7 s (bands at 96 k-points) and 8 s (bands at 220 k-points) on 4 vCPUs (Intel Xeon).", "r²SCAN single point with band energies, 3 runs (9 atoms, 768 k-points): from 5 s (bands at 320 k-points) to 8 s (bands at 540 k-points) on 16 vCPUs (Intel Xeon), summing to 20 s.", "BoltzTraP2, band interpolation and Boltzmann transport, 3 runs (9 atoms, 4 bands): from 7 s (96 irreducible k-points) to 10 s (540 irreducible k-points) on 4 vCPUs (Intel Xeon), summing to 25 s.", "Together these used 8.0 vCPU-minutes."]}}